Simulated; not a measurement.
{"formula": "VBSe3", "space_group": "R-3", "property": "magnetocrystalline anisotropy and orbital moments", "method": {"name": "r²SCAN with spin–orbit coupling, in the projected form, by second variation, summed by tetrahedra", "program": "dft", "known_error": "On 20 ferromagnetic metals in our tests, given their measured structures and orders, it had the measured easy direction for 16 and the anisotropy constant within a factor of two for 10, but another order can reverse its sign. r²SCAN has no unique form for spins that can tilt. On 60 random magnets with small cells, in the DFT code but with smearing, older PAW data and coarser k-meshes, the spin–orbit part in its multicollinear form, which we trust less, differed from the projected form's by a median of 21%, and had the other sign for 6. In the projected form, second variation came within 10% of self-consistent runs for 56 of the 58 of those that had both."}, "notes": ["The anisotropy is for 0 K, and includes the dipolar energy. We haven't tested the orbital moments against measurements.", "The remaining notes are on the crystal's structure and ground state.", "Without a U, r²SCAN+rVV10 can turn an insulating sulfide or selenide with moments into a metal, as r²SCAN did GaV₄S₈ in our tests, though most such metals had no gap in HSE06 either.", "r²SCAN+rVV10 can give a metal moments that are too large, or that the real one lacks, and can choose the wrong order."], "caution": "Some of these results are doubtful; see the notes after them.", "structure": {"cell": {"a": 6.017, "c": 17.923}, "sites": [["V", "6c", 0, 0, 0.1669], ["B", "6c", 0, 0, 0.4522], ["Se", "18f", 0.0008, 0.323, 0.5834]], "relaxed_in": "r²SCAN+rVV10", "starting_structure": "a calculated one from the Alexandria database"}, "values": {"anisotropy_constant_MJ_per_m3": -0.076, "anisotropy_energy_meV_per_magnetic_atom": -0.044, "easy_plane_at_right_angles_to": "c", "direction_is_clear_of_the_k_point_error": false, "spin_magnetisation_T": 0.14, "orbital_moments_μB": {"spins along c": {"V": -0.038, "Se": 0.005}, "spins along a": {"V": -0.023, "Se": 0.006}}}, "ground_state": {"method": "r²SCAN+rVV10", "program": "dft", "energy_above_hull_meV_per_atom": 67, "magnetic_order": "ferromagnetic", "kind_of_order_is_decided_in_this_method": false}, "notes_on_the_results": {"notes": ["Spin–orbit coupling is added to the collinear state by second variation. In r²SCAN the spin moments within atomic spheres are V 1.38, Se −0.08 μB.", "The spins come out lying in the plane at right angles to c. Along c they cost 0.044 meV per magnetic atom more, so K = −0.076 MJ/m³, to within about 0.099 from the k-points and how they are summed. K is too near its error, so which direction is easier isn't settled.", "In meV per magnetic atom, the energy along a less that along c is made of +0.078 from spin–orbit coupling in second variation with smearing, −0.115 from removing the smearing and −0.007 from the dipolar fields between the atoms (without a sample's shape). Half the change in each element's spin–orbit energy is V +0.087, B +0.000, Se +0.009. That splits what two elements cause together equally between them, and would add up to the first part if second order were exact. The shares leave out what removing the smearing adds, so they are at best a rough guide to which element causes the anisotropy.", "Orbital moments are means over a site's atoms, projected on orthogonalised (Löwdin) atomic orbitals, in second variation, and positive where parallel to the atom's spin.", "The anisotropy field 2|K|/M would be 1.38 T, but no field, magnetic hardness or energy product is given as a value, since K's sign isn't settled.", "The dipolar part is summed over the spin density of the run without spin–orbit coupling. It leaves out each atom's field on itself, taking an atom to be all the points that lie nearest to it.", "In its projected form, r²SCAN sees the spin density only along the direction that is being tested, so a tilt of the spins away from that direction has no exchange field.", "The finest k-mesh has 5,832 points. The directions' energies are summed on it by tetrahedra, which have no smearing but converge more slowly with the k-mesh. The density, the spin and orbital moments and the elements' shares have a Gaussian smearing of 0.1 eV. The PAW data and the cutoff, of 495 eV, are the defaults of the DFT code.", "The remaining notes are on the crystal's structure and ground state.", "The magnetic order is undecided, since the lowest states are too close to rank with confidence."]}, "run_times": {"this_property": ["r²SCAN single point (10 atoms, 6×6×6 k-mesh, spin-polarised): 25 s on 4 vCPUs (Intel Xeon).", "NumPy and SciPy, dipolar sum over the spin density: 10 s on 4 vCPUs (Intel Xeon).", "r²SCAN single point with force-theorem magnetic anisotropy, continued from the converged state, 2 runs (10 atoms, 6×6×6 k-mesh, spin-polarised): 3.7 min (12×12×12 k-mesh for the non-self-consistent bands) and 8.7 min (18×18×18 k-mesh for the non-self-consistent bands) on 4 vCPUs (Intel Xeon).", "Together these used 52 vCPU-minutes."]}}